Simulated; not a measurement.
{"formula": "GdAgGe", "space_group": "P-62m", "property": "relaxed structure and ground state", "method": {"name": "B3LYP", "program": "dft", "in_general": "The crystal is relaxed with density functional theory in a plane-wave PAW code, using B3LYP, a hybrid functional that was fitted to molecules, with a fifth of exact exchange, with spin. DFT starts from a learned potential's guess (PET-MAD or PET-OMat) where that lies near the starting structure, and from the starting structure too where the guess goes far. A few collinear magnetic orders are tried wherever a moment survives, and the relaxation keeps the starting symmetry unless such an order lowers it. All this is at 0 K, for perfectly ordered crystals, without zero-point energy, spin–orbit coupling, a Hubbard U or long-range dispersion forces. Here r²SCAN relaxes each crystal first and searches its magnetic orders. B3LYP then relaxes it again on a coarser k-mesh, and its energy is corrected to the usual mesh by the change that r²SCAN shows between the two. In HSE06, where we tested it, that leaves an error of about 2 meV per atom in an insulator, and up to 20 in a metal. Where both functionals give a crystal no moments and a gap of over 0.15 eV, and r²SCAN shows that the coarser mesh displaces its structure, that is corrected in the same way."}, "caution": "Some of these results are doubtful; see the notes after them.", "structure": {"cell": {"a": 7.339, "c": 4.293}, "sites": [["Gd", "3f", 0.4127, 0, 0], ["Ag", "3g", 0.7463, 0, 0.5], ["Ge", "1a", 0, 0, 0], ["Ge", "2d", "1/3", "2/3", 0.5]], "relaxed_in": "B3LYP", "starting_structure": "a measured one from the Crystallography Open Database", "before_relaxation": {"space_group": "P-62m", "cell": {"a": 7.165, "c": 4.234}, "sites": [["Gd", "3f", 0.4167, 0, 0], ["Ag", "3g", 0.7513, 0, 0.5], ["Ge", "1a", 0, 0, 0], ["Ge", "2d", "1/3", "2/3", 0.5]]}}, "values": {"volume_Å3_per_atom": 22.25, "density_g_per_cm3": 8.4, "formation_energy_eV_per_atom": -0.64, "magnetic_order": "antiferromagnetic", "net_spin_moment_μB_per_formula_unit": 0.0, "largest_atomic_spin_moment_μB": 7.1}, "measured": ["Measured at an unlisted temperature: a = 7.165 Å and c = 4.234 Å (Gibson et al., Journal of Alloys and Compounds, 1996; COD 1509361). The relaxed volume is 6.4% larger. In the measured cell, the relaxed fractional coordinates put every atom within 0.04 Å of its measured place."], "notes_on_the_results": {"notes": ["Relaxed GdAgGe: space group P-62m, 9 atoms in the primitive cell, 22.25 Å³ per atom, 8.40 g/cm³", "Neighbours: Gd has 5 Ge (1 at 3.03 and 4 at 3.08 Å) and 6 Ag (2 at 3.26 and 4 at 3.41 Å). Ag has 4 Ge (2 at 2.78 and 2 at 2.84 Å), 2 Ag at 3.23 Å and 6 Gd (2 at 3.26 and 4 at 3.41 Å). Ge1 has 6 Ag at 2.84 Å and 3 Gd at 3.03 Å. Ge2 has 3 Ag at 2.78 Å and 6 Gd at 3.08 Å. The shortest Gd–Gd distance is 3.83 Å.", "Formation energy: −0.640 eV per atom, from ferromagnetic hcp Gd (space group P6_3/mmc), fcc Ag (space group Fm-3m) and Ge (space group Fd-3m).", "Magnetism: undecided, since the lowest states are too close to rank with confidence. One has a net moment of 2.4 μB per formula unit, and the results here are for another, which is antiferromagnetic, with no net moment. That doubt is from r²SCAN's search. Spins are opposed in 1/3 of the Gd–Gd pairs at 3.83 Å and in none at 4.29 Å. The spins form (100) layers 1.1 to 2.6 Å apart, three up and three down. The moments within atomic spheres, whose radii are about 0.4 of each atom's shortest bond and so grow with it, are Gd ±7.09; Ge2 ±0.05 and ±0.02 μB. r²SCAN searched the magnetic orders from nine collinear starts, and its best with opposed spins was then relaxed in B3LYP, as were parallel spins. In B3LYP it lies 7.0 meV per Gd below them, give or take 60 on these k-meshes, which is too little to rank them. The order that can't be ranked against this one has a net moment. So that difference isn't given as the energy between orders. In r²SCAN itself, the best order with opposed spins lies 11.0 meV per Gd below parallel spins.", "r²SCAN had relaxed the crystal to 21.10 Å³ per atom.", "Band gap (B3LYP): not settled. The run ends with no gap, but an unscreened hybrid keeps a slight overlap of bands that its start had, so a gap of a few tenths of an eV isn't ruled out."]}, "run_times": {"this_calculation": ["r²SCAN single point, 12 runs (spin-polarised): from 15 s (9 atoms, 225 k-points, light settings) to 98 s (9 atoms, 588 k-points) on 4 vCPUs, summing to 8.4 min.", "r²SCAN single point, 9 runs (spin-polarised): from 26 s (9 atoms, 576 k-points) to 80 s (18 atoms, 288 k-points) on 16 vCPUs, summing to 6.8 min.", "r²SCAN relaxation (9 atoms, 225 k-points, spin-polarised, 4 steps): 19 s on 16 vCPUs (AMD EPYC).", "B3LYP single point, 3 runs (18 atoms, spin-polarised): from 7.2 min (32 k-points) to 14 min (40 k-points) on 32 vCPUs (AMD EPYC), summing to 29 min.", "B3LYP single point, 2 runs (9 atoms, 4×4×4 k-mesh, spin-polarised): 80 s to 2.1 min each on 16 vCPUs (AMD EPYC).", "PBEsol+U single point, 6 runs (spin-polarised): from 5 s (9 atoms, 16 k-points) to 23 s (18 atoms, 6 k-points) on 4 vCPUs, summing to 87 s.", "PBEsol+U search for the lowest filling of the orbitals, 3 runs (spin-polarised, light settings): from 7 s (9 atoms, 16 k-points) to 2.9 min (18 atoms, 6 k-points) on 4 vCPUs, summing to 4.7 min.", "B3LYP relaxation (18 atoms, 32 k-points, spin-polarised, 6 steps): 25 min on 32 vCPUs (AMD EPYC).", "B3LYP relaxation (9 atoms, 4×4×4 k-mesh, spin-polarised, 5 steps): 11 min on 16 vCPUs (Intel Xeon).", "r²SCAN single point with band energies, 3 runs (18 atoms, 216 k-points, spin-polarised): from 49 s (bands at 15 k-points) to 2.1 min (bands at 178 k-points) on 16 vCPUs (AMD EPYC), summing to 3.8 min.", "B3LYP single point (18 atoms, 40 k-points, spin-polarised): 2.2 min on 32 vCPUs (Intel Xeon).", "B3LYP single point with band energies (18 atoms, 40 k-points, bands at 5 k-points, spin-polarised): 1.9 min on 32 vCPUs (AMD EPYC).", "B3LYP single point with band energies (18 atoms, 40 k-points, bands at 5 k-points, spin-polarised): 19 min on 32 vCPUs (AMD EPYC).", "Together these used 49 vCPU-hours."]}}